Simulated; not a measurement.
{"formula": "ScMgTi2N", "space_group": "P4/mmm", "property": "Bader charges", "method": {"name": "r²SCAN, with Bader's analysis of the density", "program": "our DFT code", "known_error": "In our tests on over 100 crystals, our DFT code's and VASP's mean charges of an element differed by 0.01 e in the median, and by about 0.3 e at most, in perchlorates, where our DFT code's match a calculation with all the electrons."}, "notes": ["A Bader charge is not an oxidation state: in a salt it's usually smaller, and in an alloy it also counts how the atoms share the space.", "Our own script averages the atoms' charges, and gives any maximum of the density on a bond between two like atoms of a non-metal or metalloid to those atoms.", "Electrons between the atoms, as in an electride, count as an atom's unless the density has a maximum there."], "caution": "The crystal's structure or ground state is in some doubt; see the notes after the results.", "values": {"mean_charges_e": {"Sc": 1.24, "Mg": 1.36, "Ti": -0.2, "N": -2.2}, "mean_basin_volumes_Å3": {"Sc": 12.9, "Mg": 6.9, "Ti": 22.5, "N": 14.1}}, "structure": {"cell": {"a": 4.208, "c": 4.448}, "sites": [["Sc", "1a", 0, 0, 0], ["Mg", "1c", 0.5, 0.5, 0], ["Ti", "2e", 0, 0.5, 0.5], ["N", "1b", 0, 0, 0.5]], "relaxed_in": "r²SCAN", "starting_structure": "a calculated one from the Alexandria database"}, "ground_state": {"method": "r²SCAN", "program": "our DFT code", "energy_above_hull_meV_per_atom": 96, "magnetic_order": "antiferromagnetic"}, "notes_on_the_results": {"notes": ["The remaining notes are on the crystal's structure and ground state.", "Only some starts reach its moments, and DFT often gives such a metal moments that the real one lacks, so this one's may not be real."]}, "run_times": {"this_property": ["Our DFT code, r²SCAN single point with Bader charges (10 atoms, 576 k-points, spin-polarised): 54 s on 16 vCPUs (Intel Xeon)."]}}